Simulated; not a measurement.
{"formula": "GeSi", "space_group": "F-43m", "property": "point defect", "of": {"defect": "N on Ge's site"}, "method": {"name": "DD-RSH-CAM supercell at one k-point, with the atoms held where r²SCAN left them after a search in PBEsol, and corrected for its size", "program": "VASP 6.6.1, with our DFT code for the band gap and the permittivities, and pydefect 0.10.1 for the correction", "known_error": "Seventeen donors' levels were 0.19 eV from measured ones on average, but the six deeper than 0.1 eV were 0.4 off and the worst 1.7."}, "notes": ["Only the nearest neighbours are listed, so longer bonds may be left out."], "caution": "Some of these results are doubtful; see the notes after them.", "structure": {"cell": {"a": 5.545}, "sites": [["Ge", "4a", 0, 0, 0], ["Si", "4c", 0.25, 0.25, 0.25]], "relaxed_in": "r²SCAN", "starting_structure": "a calculated one from the Materials Project"}, "values": {"host_band_gap_eV": 1.01}, "ground_state": {"method": "r²SCAN", "program": "our DFT code", "energy_above_hull_meV_per_atom": 13, "magnetic_order": "none"}, "notes_on_the_results": {"notes": ["Charges from +1 to −3 were calculated, in a supercell of 54 atoms whose images lie 11.8 Å apart. There, at one mean-value k-point, away from Γ, VASP relaxed 20 defect structures with PBEsol, and then, with r²SCAN, the best at each charge that the defect held. A relaxation stops, often at its first step in the second functional, once it is predicted to gain under 4 meV more in the first or 8 meV in the second, and that gain is counted. One that runs out of steps may have up to 50 meV left. The size correction (after Kumagai and Oba) uses a static permittivity of 13.0.", "VASP then ran DD-RSH-CAM on five of the defect's structures and on the perfect cell, with the atoms held. Those are the states that were stable in r²SCAN or might become so, and the hybrid hasn't tested any other charge. The valence-band top is the perfect cell's highest level, moved by r²SCAN's step from its k-point to the true top, and the gap of 1.0 eV is DD-RSH-CAM's by our DFT code. DD-RSH-CAM's share of exact exchange falls from 100% at short range to 8% at long range, which is the inverse of the crystal's electronic permittivity, and is half way between at 0.4 Å.", "As the Fermi level rises through the gap, the defect's charge goes from 0 to −1. (0/−1) lies 0.64 eV above the valence-band top and 0.36 eV below the conduction-band bottom. No positive state was found to be stable in the gap (though the crossing (+1/0) lies only 0.09 eV inside the valence band).", "Counting from the valence-band top, the study from r²SCAN's energies, in HSE06's gap of 1.1 eV, has (0/−1) at 0.62 eV. That puts (0/−1) 0.48 eV below HSE06's conduction-band bottom.", "At a charge of 0, with one unpaired electron and 53% of the atoms' spin on one Si, it has 3 Si at 1.86 Å, where Ge had 4 Si at 2.40 Å (of which 1 Si is now 3.15 Å away), and lies 0.5 Å off the site. At a charge of −1, it has 3 Si at 1.83 to 1.86 Å, where Ge had 4 Si at 2.40 Å (of which 1 Si is now 3.01 Å away), and lies 0.7 Å off the site.", "Another form of this crystal is 5 meV per atom lower, so this one may be unstable to a distortion that this supercell can't hold.", "The remaining notes are on the crystal's structure and ground state.", "At its size, the gap in r²SCAN is typically 20 to 40% too narrow, by our tests, and can be under half the real one."]}, "run_times": {"this_property": ["Our DFT code, r²SCAN DFPT permittivity and Born charges with their ground state (2 atoms, 7×7×7 k-mesh, 10×10×10 k-mesh for the density and further k-points of its own for the field's response): 20 s on 4 vCPUs (Intel Xeon Platinum 8488C).", "Our DFT code, RPA@r²SCAN dielectric matrix at one q-point with its ground state (2 atoms, 2×2×2 k-mesh, 383 empty bands, 150 eV screening cutoff): 2 s on 4 vCPUs (AMD EPYC).", "Our DFT code, DD-RSH-CAM single point (2 atoms, 7×7×7 k-mesh): 4 s on 16 vCPUs (AMD EPYC).", "Our DFT code, DD-RSH-CAM's screened stand-in single point with band energies (2 atoms, 7×7×7 k-mesh, bands at 2 k-points): 17 s on 16 vCPUs (AMD EPYC).", "Our DFT code, r²SCAN single point (2 atoms, 6×6×6 k-mesh): 2 s on 4 vCPUs (AMD EPYC 9R05).", "Our DFT code, HSE06 single point with band energies (2 atoms, 7×7×7 k-mesh, bands at 2 k-points): 6 s on 16 vCPUs (AMD EPYC).", "Our DFT code, r²SCAN single point with band energies (2 atoms, 432 k-points, bands at 4 k-points): 3 s on 4 vCPUs (Intel Xeon 6975P-C).", "Our DFT code, r²SCAN DFPT Γ-point phonons, permittivity and Born charges with their ground state (2 atoms, 7×7×7 k-mesh, 10×10×10 k-mesh for the density and further k-points of its own for the field's response): 12 s on 4 vCPUs (Intel Xeon 6975P-C).", "pydefect, finite-size charge corrections, 25 runs: 1 to 3 s each on 4 vCPUs, summing to 51 s.", "Its runs, timed or not, include those on the perfect crystal, and the semilocal search for the defect's structures."]}}